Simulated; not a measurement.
{"series": "Exchange of NMe2 in Sn(NMe2)3Z with HF, in the gas", "what_changes": "the ligand Z, which stays", "about": "These values are gathered from the members' own records, and the series may have further members that aren't given here. A pair of members is compared in the methods that have both. The methods disagree on it if two put it in opposite orders, each by more than any stated margin, and it's otherwise too close to tell if one is within that margin. Signs are counted likewise. A percentage is null where the mean size is within the margin. Agreement between methods doesn't show that they're right.", "quantities": [{"quantity": "the reaction's enthalpy at 298 K, in kJ/mol", "methods_and_checks": ["Single points, in Gaussian bases, on PBE0-D3(BJ) structures, with shared vibrational and spin–orbit terms. CCSD(T) is in a triple-zeta basis, with MP2's correction to quadruple zeta. A member may never have been made. The check that follows covers only the members that are marked as within it. On 30 measured exchange enthalpies (nearly all the mean, per ligand, of replacing all of a centre's halides, methyls or hydrides with HF or water), ωB97M-V is off by a mean of 5 kJ/mol (11%), and passes the marks that were set beforehand."], "members": [{"member": "SnMe(NMe2)3 (Z = Me)", "ωB97M-V": -71.2, "PBE0-D3(BJ)": -68.2, "r²SCAN-D4": -78.1, "ωB97M(2)": -69.5, "CCSD(T)": -61.5}, {"member": "Sn(iPr)(NMe2)3 (Z = iPr, isopropyl)", "ωB97M-V": -70.8, "PBE0-D3(BJ)": -68.5, "r²SCAN-D4": -78.7, "ωB97M(2)": -69.3, "CCSD(T)": -61.1}, {"member": "Sn(tBu)(NMe2)3 (Z = tBu, tert-butyl)", "ωB97M-V": -75.0, "PBE0-D3(BJ)": -72.2, "r²SCAN-D4": -83.4, "ωB97M(2)": -73.7, "CCSD(T)": -65.7}, {"member": "Sn(NMe2)4 (Z = NMe2, dimethylamido)", "ωB97M-V": -65.3, "PBE0-D3(BJ)": -63.4, "r²SCAN-D4": -73.6, "ωB97M(2)": -63.8, "CCSD(T)": -55.3}], "agreement": {"margin": 4.0, "all methods": {"on_each_member's_sign": {"agree": 4, "disagree": 0}, "on_each_pair's_order": {"agree": 3, "disagree": 0, "too_close_to_tell": 3}}, "PBE0-D3(BJ) against ωB97M-V": {"on_each_member's_sign": {"agree": 4, "disagree": 0}, "on_each_pair's_order": {"agree": 3, "disagree": 0, "too_close_to_tell": 3}, "mean_difference": 2.5, "mean_absolute_difference_as_percent_of_the_mean_size": 3.5, "mean_absolute_difference_in_changes_between_members_as_percent_of_their_mean_size": 12.9}, "r²SCAN-D4 against ωB97M-V": {"on_each_member's_sign": {"agree": 4, "disagree": 0}, "on_each_pair's_order": {"agree": 4, "disagree": 0, "too_close_to_tell": 2}, "mean_difference": -7.88, "mean_absolute_difference_as_percent_of_the_mean_size": 11.2, "mean_absolute_difference_in_changes_between_members_as_percent_of_their_mean_size": 16.6}, "ωB97M(2) against ωB97M-V": {"on_each_member's_sign": {"agree": 4, "disagree": 0}, "on_each_pair's_order": {"agree": 4, "disagree": 0, "too_close_to_tell": 2}, "mean_difference": 1.5, "mean_absolute_difference_as_percent_of_the_mean_size": 2.1, "mean_absolute_difference_in_changes_between_members_as_percent_of_their_mean_size": 4.1}, "CCSD(T) against ωB97M-V": {"on_each_member's_sign": {"agree": 4, "disagree": 0}, "on_each_pair's_order": {"agree": 4, "disagree": 0, "too_close_to_tell": 2}, "mean_difference": 9.67, "mean_absolute_difference_as_percent_of_the_mean_size": 13.7, "mean_absolute_difference_in_changes_between_members_as_percent_of_their_mean_size": 7.1}}}, {"quantity": "the saddle point's enthalpy over the separate reactants at 298 K, in kJ/mol", "methods_and_checks": ["Single points, in Gaussian bases, on PBE0-D3(BJ) structures, with shared vibrational and spin–orbit terms. CCSD(T) is in a triple-zeta basis, with MP2's correction to quadruple zeta. A member may never have been made. The check that follows covers only the members that are marked as within it. A check on 9 measured activation energies (of β-hydride elimination from alkyls of B, Al and Ga, and of the decay of SiH4, Si2H6 and GeH4) missed its marks, as only 5 gave a saddle in PBE0. With ωB97M-V added for such saddles, 9 of the same cases give one, and ωB97M-V is off by a mean of 10 kJ/mol (6.3%), and most on Si2H6, whose saddle lies under its products. Its changes between like molecules are 83% off, and too few are clear for a verdict. Any complex of the two reactants isn't calculated here. Where a Lewis acid meets a base such as NH3 or H2O, the barrier from their complex can be higher by 100 kJ/mol or more."], "members": [{"member": "SnMe(NMe2)3 (Z = Me)", "note": "The saddle lies below the separate reactants, which first bind to each other.", "ωB97M-V": -59.1, "PBE0-D3(BJ)": -62.8, "r²SCAN-D4": -71.7, "ωB97M(2)": -56.6, "CCSD(T)": -52.4}, {"member": "Sn(iPr)(NMe2)3 (Z = iPr, isopropyl)", "note": "The saddle lies below the separate reactants, which first bind to each other.", "ωB97M-V": -62.8, "PBE0-D3(BJ)": -66.4, "r²SCAN-D4": -76.0, "ωB97M(2)": -60.5, "CCSD(T)": -56.5}, {"member": "Sn(tBu)(NMe2)3 (Z = tBu, tert-butyl)", "note": "The saddle lies below the separate reactants, which first bind to each other.", "ωB97M-V": -62.5, "PBE0-D3(BJ)": -64.9, "r²SCAN-D4": -75.6, "ωB97M(2)": -60.3, "CCSD(T)": -56.2}, {"member": "Sn(NMe2)4 (Z = NMe2, dimethylamido)", "note": "The saddle lies below the separate reactants, which first bind to each other.", "ωB97M-V": -55.1, "PBE0-D3(BJ)": -59.1, "r²SCAN-D4": -68.4, "ωB97M(2)": -52.7, "CCSD(T)": -48.4}], "agreement": {"margin": 4.0, "all methods": {"on_each_member's_sign": {"agree": 4, "disagree": 0}, "on_each_pair's_order": {"agree": 2, "disagree": 0, "too_close_to_tell": 4}}, "PBE0-D3(BJ) against ωB97M-V": {"on_each_member's_sign": {"agree": 4, "disagree": 0}, "on_each_pair's_order": {"agree": 2, "disagree": 0, "too_close_to_tell": 4}, "mean_difference": -3.43, "mean_absolute_difference_as_percent_of_the_mean_size": 5.7, "mean_absolute_difference_in_changes_between_members_as_percent_of_their_mean_size": 18.5}, "r²SCAN-D4 against ωB97M-V": {"on_each_member's_sign": {"agree": 4, "disagree": 0}, "on_each_pair's_order": {"agree": 2, "disagree": 0, "too_close_to_tell": 4}, "mean_difference": -13.1, "mean_absolute_difference_as_percent_of_the_mean_size": 21.8, "mean_absolute_difference_in_changes_between_members_as_percent_of_their_mean_size": 8.3}, "ωB97M(2) against ωB97M-V": {"on_each_member's_sign": {"agree": 4, "disagree": 0}, "on_each_pair's_order": {"agree": 2, "disagree": 0, "too_close_to_tell": 4}, "mean_difference": 2.35, "mean_absolute_difference_as_percent_of_the_mean_size": 3.9, "mean_absolute_difference_in_changes_between_members_as_percent_of_their_mean_size": 3.8}, "CCSD(T) against ωB97M-V": {"on_each_member's_sign": {"agree": 4, "disagree": 0}, "on_each_pair's_order": {"agree": 2, "disagree": 0, "too_close_to_tell": 4}, "mean_difference": 6.5, "mean_absolute_difference_as_percent_of_the_mean_size": 10.9, "mean_absolute_difference_in_changes_between_members_as_percent_of_their_mean_size": 6.0}}}]}